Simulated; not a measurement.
{"formula": "Ba3GdLuS6", "space_group": "R-3c", "property": "refractive index and optical absorption", "method": {"name": "r²SCAN+rVV10 by independent particles, moved to HSE06's gap, without excitons, local fields, phonons or spin–orbit coupling", "program": "dft", "known_error": "We have no test on magnets, and in our tests on 54 other crystals with direct gaps over 1.2 eV, it missed the refractive index measured below the gap by 3% on average."}, "notes": ["In a magnet one shift for all transitions is crude, and those within an ion's own shell, which colour many such crystals, are missing. r²SCAN+rVV10 misplaces the f levels of Gd, so the transitions from or to them are unreliable.", "The onsets share the error of HSE06's gap. In our tests on 150 semiconductors to which it gave 1 to 4 eV, HSE06 missed the measured gap by 0.3 eV on average, and was up to about 1 eV too narrow in ionic ones.", "Coordinates of k are in the reciprocal axes of the conventional cell.", "The remaining notes are on the crystal's structure and ground state.", "The gap in r²SCAN+rVV10 is typically 20 to 30% too narrow, by our tests.", "r²SCAN+rVV10 can choose the wrong magnetic order, or give one to a crystal that really has none."], "caution": "The crystal's structure or ground state is in some doubt; see the notes after the results.", "values": {"refractive_index_at_long_wavelengths": 2.3, "electronic_permittivity": 5.29, "refractive_index_at_589_nm": 2.42, "refractive_index_at_589_nm_by_polarisation": {"across c": 2.37, "along c": 2.53}, "birefringence_at_long_wavelengths": 0.106, "birefringence_at_589_nm": 0.159, "abbe_number": 13, "onset_of_direct_absorption_at_1_per_μm_eV": 3.09, "onset_above_band_gap_eV": 0.07, "onset_of_direct_absorption_at_10_per_μm_eV": 3.44, "direct_absorption_at_589_nm_per_μm": 0, "efficiency_of_an_ideal_solar_cell_0.5_μm_thick_by_direct_absorption_percent": 3.5}, "structure": {"cell": {"a": 12.154, "c": 14.005}, "sites": [["Ba", "18e", 0.3768, 0, 0.25], ["Gd", "6a", 0, 0, 0.25], ["Lu", "6b", 0, 0, 0], ["S", "36f", 0.0242, 0.1824, 0.3832]], "relaxed_in": "r²SCAN+rVV10", "starting_structure": "a guess, made by putting other elements into another crystal's structure, and relaxing or resizing it with learned potentials"}, "ground_state": {"method": "r²SCAN+rVV10", "program": "dft", "energy_above_hull_meV_per_atom": 0, "magnetic_order": "ferromagnetic", "kind_of_order_is_decided_in_this_method": false}, "notes_on_the_results": {"notes": ["Every transition is moved up by 0.62 eV, which makes the least direct gap 3.09 eV, as in HSE06. The band gap in HSE06 is 3.02 eV, and without phonons nothing is absorbed between the two.", "The transition across r²SCAN+rVV10's least direct gap, at a point near k = (0.28, 0.28, 0), is weak: its Kane energy 2|p|²/m is 0.55 eV, as a mean over polarisations (0.22 across c and 1.2 along c). The first transition at that point whose mean Kane energy is 1 eV or more lies 0.48 eV higher.", "The polarisations' onsets lie close together: their spread, from where one reaches 1 per μm to where all do, is 0.02 eV.", "Up to 10 eV, the mean ε₂, smoothed by 0.1 eV, has a peak of 8.2 at 6.9 eV.", "Sunlight (AM1.5G) offers 1.8 mA/cm² above the band gap of 3.02 eV, of which a film 500 nm thick on a mirror, with no reflection at its front, absorbs 1.4 by direct transitions. With only the radiative loss of a perfect absorber with that gap, a film's efficiency would be 3.5%.", "The remaining notes are on the crystal's structure and ground state.", "The magnetic order is undecided, since the lowest states are too close to rank with confidence. The spins lie 7.0 Å or more apart and hardly couple, so they would be paramagnetic at all but the lowest temperatures.", "The gap depends on the order: in r²SCAN+rVV10 and on the same k-points, another state, with opposed spins and no net moment, has a gap that is 0.15 eV wider."]}, "run_times": {"this_property": ["HSE06 single point with band energies (22 atoms, 3×3×3 k-mesh, bands at 4 k-points, spin-polarised): 79 s on 32 vCPUs (Intel Xeon).", "r²SCAN+rVV10 single point with independent-particle optics (22 atoms, 80 k-points, 287 bands, k·p interpolation between the k-points, spin-polarised): 2.3 min on 16 vCPUs (Intel Xeon).", "r²SCAN+rVV10 single point with independent-particle optics (22 atoms, 80 k-points, 1 k-point for the optics, 104 empty bands, spin-polarised): 90 s on 16 vCPUs (Intel Xeon).", "Together these used 1.7 vCPU-hours."]}}